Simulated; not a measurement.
{"formula": "CrCl3", "space_group": "C2/m", "property": "relaxed structure and ground state", "method": {"name": "MS2", "program": "VASP 6.6.1", "in_general": "The crystal is relaxed with density functional theory in VASP, a plane-wave PAW code, using MS2, a meta-GGA functional, with spin. DFT starts from a learned potential's guess (PET-MAD or PET-OMat) where that lies near the starting structure, and from the starting structure too where the guess goes far. A few collinear magnetic orders are tried wherever a moment survives, and the relaxation keeps the starting symmetry unless such an order lowers it. All this is at 0 K, for perfectly ordered crystals, without zero-point energy, spin–orbit coupling, a Hubbard U or long-range dispersion forces. VASP gives the energies, forces and stresses, and our own optimiser moves the atoms and the cell, with the stress corrected for the finite cutoff. In our tests, runs on one structure settled in states up to 0.17 eV per atom apart, and volumes were up to 8% too small.", "caveats": ["An early structure has it in P3₂12. This is the accepted one at room temperature, in C2/m."]}, "caution": "Some of these results are doubtful; see the notes after them.", "values": {"volume_Å3_per_atom": 24.37, "density_g_per_cm3": 2.7, "formation_energy_eV_per_atom": -1.424, "band_gap_eV": 2.95, "least_direct_gap_eV": 3.04, "magnetic_order": "ferromagnetic", "net_spin_moment_μB_per_formula_unit": 3.0, "largest_atomic_spin_moment_μB": 2.64}, "structure": {"cell": {"a": 6.014, "b": 10.416, "c": 6.512, "beta": 107.08}, "sites": [["Cr", "4g", 0, 0.1666, 0], ["Cl", "4i", 0.2103, 0, 0.2145], ["Cl", "8j", 0.2469, 0.3212, 0.214]], "relaxed_in": "MS2", "starting_structure": "a calculated one from the Materials Project", "before_relaxation": {"space_group": "C2/m", "cell": {"a": 6, "b": 10.383, "c": 6.29, "beta": 107.49}, "sites": [["Cr", "4g", 0, 0.1667, 0], ["Cl", "4i", 0.2135, 0, 0.2234], ["Cl", "8j", 0.2481, 0.3222, 0.2224]]}}, "notes_on_the_results": {"notes": ["Relaxed CrCl₃: space group C2/m, 8 atoms in the primitive cell, 24.37 Å³ per atom, 2.70 g/cm³", "Neighbours: Cr has 6 Cl at 2.35 Å [CrCl₆ octahedron, angles 85 to 94°]. Cl1 has 2 Cr at 2.35 Å (95° apart). Cl2 has 2 Cr at 2.35 Å (95° apart). The shortest Cr–Cr distance is 3.47 Å.", "The strongest bonds, judged by their lengths, form layers, and the shortest contact between those is Cl–Cl at 4.00 Å.", "Formation energy: −1.424 eV per atom, from antiferromagnetic bcc Cr (space group Im-3m) and Cl₂ molecules.", "Magnetism: undecided, since the lowest states are too close to rank with confidence. One has opposed spins and no net moment, and the results here are for another, which is ferromagnetic, with a net moment of 3.00 μB per formula unit (μ₀M = 0.359 T). The moments within atomic spheres, whose radii are about 0.4 of each atom's shortest bond and so grow with it, are Cr 2.64 μB.", "No state is clearly lower than this one, of those found from 14 collinear starts. On the structure relaxed from parallel spins, rougher runs with fewer k-points give the states these energies in meV per Cr, by the share of Cr–Cr pairs that are opposed: parallel, 0; none at 3.47 Å, all at 6.53 Å and all at 6.58 Å, 0.0; 1/3 at 3.47 Å, none at 6.53 Å and none at 6.58 Å, +1.5; 1/3 at 3.47 Å, all at 6.53 Å and half at 6.58 Å, +1.6; all at 3.47 Å, none at 6.53 Å and all at 6.58 Å, +5.2. With each relaxed and with the full k-points, the best other state lies 0.2 meV per Cr lower. That is within these runs' error, and here parallel spins are shown. The gap depends on the order: in MS2 and on the same k-points, the other state, with opposed spins and no net moment, has a gap that is 0.11 eV wider. In the rougher runs, an opposed order at +1.9 meV per Cr has a gap in MS2 that is 0.18 eV wider than parallel spins'. The list leaves out further states, from +1.7 up.", "Band gap (MS2): 2.95 eV, indirect, from the zone-boundary point k = (0, 1, 0) to a point near k = (0.13, 1, 0.35). Both edges belong to the majority spin. The least direct gap within one spin is 3.04 eV, at a point near k = (0.06, 1, 0.33). Here k is in the reciprocal axes of the conventional cell."]}, "run_times": {"this_calculation": ["VASP, MS2 single point, 14 runs (light settings): from 2.3 min (8 atoms, 3×3×3 k-mesh, spin-polarised) to 6.9 min (16 atoms, 12 k-points, spin-polarised) on 4 vCPUs, summing to 63 min.", "VASP, MS2 single point, 5 runs (spin-polarised, light settings): from 4.5 min (16 atoms, 18 k-points) to 11 min (32 atoms, 6 k-points) on 16 vCPUs (AMD EPYC), summing to 33 min.", "The learned potential PET-OMat, finite-difference Hessian to precondition DFT's relaxation, 5 runs: from 9 s to 15 s (both of those: 8 atoms) on 4 vCPUs (AMD EPYC), summing to 56 s.", "VASP, MS2 relaxation, 3 runs (8 atoms, spin-polarised): from 12 min (128 k-points, 3 steps) to 15 min (3×3×3 k-mesh, 5 steps) on 16 vCPUs, summing to 40 min.", "VASP, MS2 relaxation, 2 runs (spin-polarised): 32 min (16 atoms, 64 k-points, 3 steps) and 98 min (32 atoms, 32 k-points, 6 steps) on 32 vCPUs.", "VASP, MS2 single point with band energies (8 atoms, 128 k-points, bands at 150 k-points, spin-polarised): 19 min on 16 vCPUs (AMD EPYC).", "Together these used 98 vCPU-hours."]}}